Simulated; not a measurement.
{"formula": "Cu2MnTi3(PO4)6", "space_group": "P1", "property": "relaxed structure and formation energy", "method": {"name": "r²SCAN+U (U = 1.7 eV on Mn and 1.4 eV on Ti)", "program": "dft", "known_error": "On oxides and halides with a U in our tests, it missed measured formation enthalpies by 0.03 eV per atom and volumes by 1% on average. Its competing phases and elements may have used any of our builds. Put on one zero, their energies agreed within 0.13 meV per atom in nine of ten, but about one magnetic run in fifty ended in another state."}, "notes": ["A learned potential took the relaxation's first steps, and DFT finished it. No distortion of lower symmetry was looked for, except any that an order of spins or orbitals brings, so the crystal may be unstable against one.", "The hull is built from a list of measured and predicted phases of these elements, in the same method. Most of those were relaxed by a learned potential and then loosely by DFT, which in a few left the potential's cell as it was.", "The energies of the metals with a U, and of O₂, F₂ and Cl₂, each have a shift that is fitted to measured formation enthalpies.", "The states at the Fermi level are averaged over about 0.1 eV.", "A label such as Cu1 counts that element's sites, in the structure's order.", "The formation energy is relative to fcc Cu, Mn's fitted energy, Ti's fitted energy, black P (measured enthalpies usually start from red P or else from white P, which lies higher) and O₂'s fitted energy.", "r²SCAN binds monovalent Cu in oxides too weakly against divalent Cu and the metal, by about 0.1 eV for each Cu atom in our test against measurement. So it makes Cu₂O unstable against CuO and Cu, though the real one is stable.", "r²SCAN+U can choose the wrong magnetic order, or give one to a crystal that really has none.", "With a U, an order of the d orbitals can distort a crystal far more than it really does."], "caution": "Some of these results are doubtful; see the notes after them.", "structure": {"cell": {"a": 8.342, "b": 8.508, "c": 8.546, "alpha": 118.57, "beta": 90.96, "gamma": 119.24}, "sites": [["Cu", "1a", 0, 0, 0], ["Cu", "1a", 0.4986, 0.0021, 0.5094], ["Mn", "1a", 0.6372, 0.7132, 0.3567], ["Ti", "1a", 0.1415, 0.7153, 0.8607], ["Ti", "1a", 0.3567, 0.2879, 0.648], ["Ti", "1a", 0.8573, 0.2898, 0.1468], ["P", "1a", 0.0422, 0.7949, 0.257], ["P", "1a", 0.2525, 0.5116, 0.4658], ["P", "1a", 0.4457, 0.2093, 0.9642], ["P", "1a", 0.551, 0.7886, 0.0391], ["P", "1a", 0.7444, 0.4955, 0.5381], ["P", "1a", 0.9521, 0.2152, 0.7554], ["O", "1a", 0.0128, 0.4463, 0.8301], ["O", "1a", 0.0657, 0.8252, 0.0923], ["O", "1a", 0.089, 0.3388, 0.2754], ["O", "1a", 0.1149, 0.1928, 0.6898], ["O", "1a", 0.1869, 0.622, 0.6247], ["O", "1a", 0.238, 0.968, 0.4218], ["O", "1a", 0.2475, 0.0162, 0.9331], ["O", "1a", 0.3128, 0.3889, 0.5082], ["O", "1a", 0.3895, 0.8128, 0.9927], ["O", "1a", 0.4169, 0.6919, 0.4531], ["O", "1a", 0.4394, 0.1857, 0.7729], ["O", "1a", 0.4709, 0.4127, 0.1161], ["O", "1a", 0.5073, 0.5708, 0.8767], ["O", "1a", 0.5559, 0.8092, 0.2273], ["O", "1a", 0.5779, 0.316, 0.5526], ["O", "1a", 0.613, 0.1906, 0.0094], ["O", "1a", 0.6899, 0.6249, 0.5046], ["O", "1a", 0.7482, 0.9717, 0.0592], ["O", "1a", 0.7591, 0.0562, 0.5974], ["O", "1a", 0.805, 0.3768, 0.3777], ["O", "1a", 0.8829, 0.8212, 0.3156], ["O", "1a", 0.9057, 0.6574, 0.7303], ["O", "1a", 0.9415, 0.1835, 0.9193], ["O", "1a", 0.9947, 0.5703, 0.1947]], "relaxed_in": "r²SCAN+U (U = 1.7 eV on Mn and 1.4 eV on Ti)", "before_relaxation": {"source": "a calculated one from the Materials Project", "space_group": "R3", "cell": {"a": 8.615, "c": 21.113}, "sites": [["Cu", "3a", 0, 0, 0], ["Cu", "3a", 0, 0, 0.5005], ["Mn", "3a", 0, 0, 0.1439], ["Ti", "3a", 0, 0, 0.3566], ["Ti", "3a", 0, 0, 0.6439], ["Ti", "3a", 0, 0, 0.8573], ["P", "9b", 0.0011, 0.7083, 0.7502], ["P", "9b", 0.0409, 0.374, 0.9168], ["O", "9b", 0.0039, 0.2028, 0.1892], ["O", "9b", 0.0217, 0.1846, 0.9222], ["O", "9b", 0.0243, 0.8368, 0.421], ["O", "9b", 0.1455, 0.667, 0.4767], ["O", "9b", 0.1476, 0.4785, 0.9762], ["O", "9b", 0.1481, 0.669, 0.3582], ["O", "9b", 0.1675, 0.4829, 0.2497], ["O", "9b", 0.1699, 0.6918, 0.7435]]}}, "values": {"formation_energy_eV_per_atom": -2.499, "energy_above_hull_meV_per_atom": 39, "band_gap_eV": 0.0, "states_at_fermi_level_per_eV_per_atom": 0.29, "unenhanced_sommerfeld_coefficient_mJ_per_K2_per_mol_of_atoms": 0.69, "density_g_per_cm3": 3.38, "volume_Å3_per_atom": 12.2, "magnetic_order": "ferrimagnetic", "kind_of_order_is_decided_in_this_method": false, "net_moment_μB_per_formula_unit": 3.0, "dimensions_of_bonding": 3, "is_polar": true, "nearest_neighbours_Å": {"P–O": 1.49, "Ti–O": 1.86, "Mn–O": 1.89, "Cu–O": 2.03}, "neighbours": {"Cu1": "6 O at 2.09 to 2.40 Å", "Cu2": "6 O at 2.03 to 2.40 Å", "Mn": "6 O at 1.89 to 2.25 Å [MnO₆ octahedron, uneven bonds, angles 76 to 101°]", "Ti1, Ti2 and Ti3": "6 O at 1.86 to 2.10 Å [TiO₆ octahedron, uneven bonds, angles 77 to 98°]", "P1, P2, P3, P4, P5 and P6": "4 O at 1.49 to 1.55 Å", "O1, O4, O5, O8, O9, O13, O16, O20 and O24": "1 P at 1.53 to 1.54 Å and 1 Ti at 1.86 to 1.91 Å (P–O–Ti 155 to 159°)", "O2, O3, O11, O15, O22 and O23": "1 P at 1.53 to 1.55 Å, 1 Ti at 1.95 to 2.02 Å and 1 Cu at 2.22 to 2.40 Å", "O6, O7 and O18": "1 P at 1.55 Å, 1 Ti at 1.99 to 2.10 Å and 1 Cu at 2.09 to 2.12 Å", "O10 and O14": "1 P at 1.53 Å, 1 Mn at 1.93 to 1.99 Å and 1 Cu at 2.16 to 2.40 Å", "O12, O17 and O21": "1 P at 1.49 to 1.51 Å and 1 Mn at 1.89 to 2.02 Å (P–O–Mn 151 to 153°)", "O19": "1 P at 1.52 Å, 1 Cu at 2.03 Å and 1 Mn at 2.25 Å"}, "shortest_distances_of_other_pairs_Å": {"Cu–Ti": 2.96, "Cu–Mn": 2.97}, "lowest_mixture_of_other_formulas": [{"formula": "MnTi4(PO4)6", "space_group": "R-3", "share_of_atoms": 0.729, "formation_energy_eV_per_atom": -2.8, "structure_is_from": "the Materials Project"}, {"formula": "Cu3(PO4)2", "space_group": "P-1", "share_of_atoms": 0.226, "formation_energy_eV_per_atom": -1.758, "structure_is_from": "the Materials Project"}, {"formula": "CuMn2(PO4)2", "space_group": "P-1", "share_of_atoms": 0.045, "formation_energy_eV_per_atom": -2.227, "structure_is_from": "OQMD"}], "energy_above_that_mixture_meV_per_atom": 39}, "notes_on_the_results": {"notes": ["The crystal's relaxation began in space group R3 with 36 atoms in the primitive cell, and didn't keep that symmetry.", "Through its 6 O, Cu1 shares faces with 2 Ti, and corners with 6 P. Through its 6 O, Cu2 shares faces with 1 Mn and 1 Ti, and corners with 6 P. Through its 6 O, Mn shares a face with 1 Cu, and corners with 6 P. Through its 6 O, each Ti shares a face with 1 Cu, and corners with 6 P. Through its 4 O, each P shares corners with 2 Cu, 1 Mn and 3 Ti.", "No other structure of this formula was found to lie lower.", "The magnetic order is undecided, since the lowest states are too close to rank with confidence.", "Occupations of the d shells' natural orbitals, out of 1 for each spin, with U = 1.7 eV on Mn and 1.4 eV on Ti: Mn, majority 0.99 × 3, 0.98, 0.40 and minority 0.21, 0.14, 0.08, 0.07, 0.05; Ti3, 0.28, 0.26, 0.18, 0.17, 0.15 in both spins; Ti1, 0.28, 0.27, 0.18, 0.17, 0.15 in both spins; Ti2, 0.28, 0.26, 0.18, 0.17, 0.14 in both spins.", "The electrons with a U may settle in several states, and this is the lowest that a search found in this cell. The orbitals with a U have less symmetry than the starting structure, and the atoms were free to follow.", "Its Fermi level lies less than 0.1 eV above a gap of about 0.6 eV, with 1 electron between them for every 36 atoms, and less than 0.1 eV below a gap of about 0.4 eV, with 1 hole between them for every 36 atoms.", "The crystal comes out as a metal with its U, which suits insulators: a U favours moments, and an order of charges or orbitals that would open a gap can be missed."]}, "run_times": {"relaxation_and_ground_state": ["The learned potential PET-OMat, first guess at the structure, which DFT may not use (36 atoms): 16 s on 4 vCPUs (AMD EPYC).", "r²SCAN+U single point (36 atoms, 3×3×3 k-mesh, spin-polarised): 47 s on 16 vCPUs (AMD EPYC).", "r²SCAN+U search for the lowest filling of the orbitals, 3 runs (36 atoms, spin-polarised, light settings): from 77 s (8 k-points) to 21 min (9 k-points) on 4 vCPUs (AMD EPYC), summing to 24 min.", "r²SCAN+U single point, 44 runs (spin-polarised): from 19 s (36 atoms, 3×3×3 k-mesh, light settings) to 4.2 min (72 atoms, 108 k-points) on 16 vCPUs (AMD EPYC), summing to 61 min.", "r²SCAN+U relaxation, 4 runs (spin-polarised): from 3.3 min (36 atoms, 5×5×5 k-mesh, 6 steps) to 8.8 min (36 atoms, 5×5×5 k-mesh, 18 steps) on 16 vCPUs (AMD EPYC), summing to 25 min.", "r²SCAN+U single point with band energies, 2 runs (36 atoms, 6×6×6 k-mesh, spin-polarised): 2.6 min (bands at 7 k-points) and 7.1 min (bands at 260 k-points) on 16 vCPUs (AMD EPYC).", "Together these used 27 vCPU-hours."]}}